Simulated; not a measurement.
{"formula": "ZrNbPd14", "space_group": "P4/mmm", "property": "relaxed structure and formation energy", "method": {"name": "r²SCAN", "program": "dft", "known_error": "On alloys and other crystals with few anions or none in our tests, it missed measured formation enthalpies by 0.05 eV per atom and volumes by 1.5% on average. Its competing phases and elements may have used any of our builds. Put on one zero, their energies agreed within 0.13 meV per atom in nine of ten, but about one magnetic run in fifty ended in another state."}, "notes": ["A learned potential took the relaxation's first steps, and DFT finished it. No distortion of lower symmetry was looked for, except any that an order of spins or orbitals brings, so the crystal may be unstable against one.", "The hull is built from a list of measured and predicted phases of these elements, in the same method. Most of those were relaxed by a learned potential and then loosely by DFT, which in a few left the potential's cell as it was.", "In our tests the cohesive energies of 22 transition metals missed by 0.4 eV per atom on average, and a compound carries its elements' errors in proportion.", "The states at the Fermi level are averaged over about 0.1 eV.", "A label such as Pd1 counts that element's sites, in the structure's order.", "The formation energy is relative to ω-Zr (lower in r²SCAN than its usual form), bcc Nb and fcc Pd (ferromagnetic in r²SCAN, unlike the real metal; the moments lower that metal by about 10 meV per Pd atom).", "Our list of phases has no other structure of this formula, so none was compared."], "values": {"formation_energy_eV_per_atom": -0.365, "energy_above_hull_meV_per_atom": 40, "cohesive_energy_eV_per_atom": 4.71, "band_gap_eV": 0.0, "states_at_fermi_level_per_eV_per_atom": 0.85, "unenhanced_sommerfeld_coefficient_mJ_per_K2_per_mol_of_atoms": 2.01, "density_g_per_cm3": 11.34, "volume_Å3_per_atom": 15.32, "magnetic_order": "none", "dimensions_of_bonding": 3, "is_polar": false, "nearest_neighbours_Å": {"Nb–Pd": 2.75, "Pd–Pd": 2.76, "Zr–Pd": 2.77}, "neighbours": {"Zr": "12 Pd (8 at 2.77 and 4 at 2.79 Å) [cuboctahedron]", "Nb": "12 Pd (8 at 2.75 and 4 at 2.79 Å) [cuboctahedron]", "Pd1, Pd2 and Pd3": "12 Pd at 2.79 to 2.82 Å [cuboctahedron]", "Pd4": "8 Pd at 2.76 Å, 2 Zr at 2.79 Å and 2 Nb at 2.79 Å [cuboctahedron]", "Pd5": "1 Nb at 2.75 Å, 10 Pd at 2.76 to 2.82 Å and 1 Zr at 2.77 Å [cuboctahedron]"}, "shortest_distances_of_other_pairs_Å": {"Zr–Nb": 3.95}, "lowest_mixture_of_other_formulas": [{"formula": "NbPd8", "space_group": "I4/mmm", "share_of_atoms": 0.562, "formation_energy_eV_per_atom": -0.299, "structure_is_from": "OQMD"}, {"formula": "ZrPd5", "space_group": "Cmmm", "share_of_atoms": 0.25, "formation_energy_eV_per_atom": -0.617, "structure_is_by_analogy": true}, {"formula": "ZrPd8", "space_group": "I4/mmm", "share_of_atoms": 0.188, "formation_energy_eV_per_atom": -0.439, "structure_is_by_analogy": true}], "energy_above_that_mixture_meV_per_atom": 40}, "structure": {"cell": {"a": 5.583, "c": 7.862}, "sites": [["Zr", "1a", 0, 0, 0], ["Nb", "1c", 0.5, 0.5, 0], ["Pd", "1b", 0, 0, 0.5], ["Pd", "1d", 0.5, 0.5, 0.5], ["Pd", "2e", 0, 0.5, 0.5], ["Pd", "2f", 0, 0.5, 0], ["Pd", "8r", 0.2522, 0.2522, 0.2457]], "relaxed_in": "r²SCAN", "before_relaxation": {"source": "a calculated one from the Alexandria database", "space_group": "P4/mmm", "cell": {"a": 5.657, "c": 7.882}, "sites": [["Zr", "1a", 0, 0, 0], ["Nb", "1c", 0.5, 0.5, 0], ["Pd", "1b", 0, 0, 0.5], ["Pd", "1d", 0.5, 0.5, 0.5], ["Pd", "2e", 0, 0.5, 0.5], ["Pd", "2f", 0, 0.5, 0], ["Pd", "8r", 0.2524, 0.2524, 0.2465]]}}, "notes_on_the_results": {"notes": ["No lower state came from starting with parallel or opposed spins."]}, "run_times": {"relaxation_and_ground_state": ["The learned potential PET-MAD, first guess at the structure, which DFT may not use (16 atoms): 12 s on 4 vCPUs (AMD EPYC).", "r²SCAN single point, 17 runs (16 atoms): from 21 s (150 k-points, light settings) to 60 s (150 k-points, spin-polarised, light settings) on 4 vCPUs (Intel Xeon), summing to 12 min.", "r²SCAN single point, 4 runs: from 18 s (16 atoms, 864 k-points) to 44 s (32 atoms, 100 k-points, spin-polarised, light settings) on 16 vCPUs (Intel Xeon), summing to 1.9 min.", "r²SCAN relaxation (16 atoms, 150 k-points, 5 steps): 12 s on 16 vCPUs (Intel Xeon).", "r²SCAN single point with band energies (16 atoms, 245 k-points, bands at 100 k-points): 18 s on 16 vCPUs (Intel Xeon).", "Together these used 89 vCPU-minutes."]}}